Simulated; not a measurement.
{"formula": "Ag6CoF12", "space_group": "P-1", "property": "lattice thermal conductivity", "of": {"temperature_K": 600}, "method": {"name": "the phonons' Boltzmann equation with three-phonon, four-phonon and isotope scattering but none by electrons or spins, and wave-like tunnelling between branches, on forces from r²SCAN+U", "program": "The DFT code, phono3py 4.13 and FourPhonon 1.3, with our own scripts for the force constants", "known_error": "In our tests near 300 K, some in PBEsol, crystals that were too anharmonic for this method or had imaginary modes came out at 0.3 to 4 times the measured value."}, "notes": ["The crystal is taken as perfectly ordered, and any mixing of its elements on one kind of site, as in a solid solution, would usually lower the conductivity, and greatly if their masses differ widely.", "An element's sites are numbered in the order in which the structure lists them.", "The supercells' electrons are smeared by 0.2 eV, which weakens any anomaly that comes from the Fermi surface.", "Wavevectors q are in the reciprocal axes of the conventional cell.", "The remaining notes are on the crystal's structure and ground state.", "r²SCAN+U can choose the wrong magnetic order, or give one to a crystal that really has none.", "With a U, an order of the d orbitals can distort a crystal far more than it really does."], "caution": "Some of these results are doubtful; see the notes after them.", "values": {"conductivity_W_per_m_K": null}, "structure": {"cell": {"a": 6.581, "b": 6.588, "c": 6.616, "alpha": 99.61, "beta": 100.1, "gamma": 100.07}, "sites": [["Ag", "2i", 0.1427, 0.2931, 0.5889], ["Ag", "2i", 0.2974, 0.5998, 0.1397], ["Ag", "2i", 0.4003, 0.8582, 0.7046], ["Co", "1a", 0, 0, 0], ["F", "2i", 0.0184, 0.9334, 0.7054], ["F", "2i", 0.0672, 0.2847, 0.9856], ["F", "2i", 0.1626, 0.627, 0.4223], ["F", "2i", 0.2949, 0.9809, 0.0679], ["F", "2i", 0.3686, 0.5664, 0.8195], ["F", "2i", 0.4196, 0.164, 0.6125]], "relaxed_in": "r²SCAN+U (U = 2.3 eV on Co)", "starting_structure": "a calculated one from the Alexandria database"}, "ground_state": {"method": "r²SCAN+U", "program": "dft", "energy_above_hull_meV_per_atom": 3, "magnetic_order": "ferrimagnetic"}, "notes_on_the_results": {"notes": ["The conductivity isn't settled, since in displacements as large as thermal motion's at 600 K the cubic forces are 41.2% of the harmonic ones, and we trust force constants of the lattice at rest only up to 30%. The fitted force constants give no imaginary phonon.", "Its phonons' widths are on average 49.5% of their frequencies, counting none as over 100%, where we trust this perturbation theory only up to 8%. Without four-phonon scattering, whose calculated rates are unsure once they are so high, the mean width would be 28.6%. The solution itself came to 0.63 W/(m K), as a mean over directions. That and the figures below may be far off, and count as no values. In our tests, crystals that were too anharmonic mostly came out at 0.4 to 0.9 times their measured conductivities, but CuI at 4 times. The force constants were fitted to the forces in 142 randomly displaced supercells, without the long-range forces of Born charges, which need a gap.", "By direction, the solution came to 0.63 W/(m K) along a, 0.62 along b and 0.60 along c, and its principal values are 0.57, 0.61 and 0.69. The lowest lies 28° from c.", "The forces are those of the ferrimagnetic state that was calculated, at 0 K. Heat that the spins carry is left out, and so is their scattering of phonons. That scattering would lower the lattice's part, above all where the spins are disordered. In r²SCAN+U the crystal has no gap, or one of under 0.1 eV. Heat that electrons carry, which is most of a good metal's, is left out, and so is their scattering of phonons. In our test, InAs, InSb and black phosphorus, whose calculated gaps are under 0.1 eV, came within 13% of their measured conductivities. Cu, TiC and θ-TaN came within 15% of the lattice's part in published calculations that have that scattering, but W was 4 times as high. Al was about 2 to 3.5 times as high as published even without it. TiN, HfN, TaC and NbC, which were checked for their high values, were 4 to 9 times as high as published lattice parts.", "The heat capacity is 2.82 MJ/(m³ K). In displacements as large as classical thermal motion's, the cubic forces are 41% of the harmonic ones. The strongest bonds set that figure, which says little of a loosely held atom. Over all the modes, most of which carry little heat, the phonons' widths are on average 49.5% of their frequencies, and would be 28.6% without four-phonon scattering. Four-phonon collisions make 39% of the scattering of those that carry the heat.", "Half of the heat is carried by phonons below 31 cm⁻¹, and nine tenths below 146, in a spectrum that reaches 497 and whose widest gap runs from 430 to 483. Half is carried by free paths of over 1.6 nm, in modes that hold 0.49% of the heat capacity. Half is carried by phonons that are faster than 1.5 km/s, and half by those that live longer than 0.74 ps. These medians follow whichever modes still carry the heat, so more scattering can raise them.", "By frequency, in steps of 25 cm⁻¹ from zero, the shares of the heat are 36, 36, 7, 7, 3, 2, 2, 1 and 2%, with 5% above 225. By branch, counted from the lowest at each wavevector, the first 6 carry 25, 27, 18, 1, 1 and 1%, and the other 51 together 26%.", "These are the 8 modes with the largest shares of the heat on this mesh of 343 wavevectors, each with its number of equivalent wavevectors, its frequency, speed and lifetime, and their joint share: branch 3 at q = (0, 0, 1/7), ×2, 30 cm⁻¹, 3.9 km/s, 1.7 ps, 4.6%; branch 3 at q = (1/7, 0, 0), ×2, 31 cm⁻¹, 4.0 km/s, 1.5 ps, 4.4%; branch 1 at q = (0, 0, 1/7), ×2, 11 cm⁻¹, 1.5 km/s, 7.5 ps, 3.2%; branch 1 at q = (0, 1/7, 0), ×2, 12 cm⁻¹, 1.6 km/s, 5.1 ps, 2.3%; branch 2 at q = (0, 1/7, 0), ×2, 13 cm⁻¹, 1.7 km/s, 4.3 ps, 2.2%; branch 2 at q = (1/7, −1/7, 0), ×2, 15 cm⁻¹, 1.7 km/s, 4.3 ps, 2.1%; branch 2 at q = (1/7, 0, −1/7), ×2, 15 cm⁻¹, 1.7 km/s, 4.0 ps, 2.0%; branch 2 at q = (1/7, 0, 0), ×2, 13 cm⁻¹, 1.7 km/s, 3.7 ps, 2.0%. The modes nearest Γ also stand for the longer waves that the mesh misses, so their shares, and those of the lowest frequencies, depend on the mesh. The four-phonon rates are sampled at random, so the lifetime and share of a mode that is scattered mostly that way can be far off.", "It would be 11% higher without four-phonon scattering, the same with one isotope of each element, and the same by relaxation times, which treat every collision as resisting the flow. Tunnelling between modes gives 86% of it, or 0.54 W/(m K), which is left out of the shares of the heat above. Our own correction for the longest sound waves, which phono3py's mesh samples poorly, gives 2% of the conductivity. In grains of 100 nm, whose walls scatter every phonon, it is 0.62 W/(m K), or 98% as much. That includes 0.54 W/(m K) of tunnelling, which was calculated again with the walls' scattering added to the modes' widths. Of the heat in those grains, tunnelling aside, half is carried below 31 cm⁻¹ and nine tenths below 149, and the lowest three branches carry 69%. With tunnelling, the conductivity within such a grain is 0.63 W/(m K) along a, 0.61 along b and 0.59 along c. Tunnelling isn't calculated again for the mean values without four-phonon scattering and with one isotope of each element, but is held at 0.54 W/(m K).", "By the fitted force constants, the lowest optical mode at Γ is 47 cm⁻¹, with 82% of its kinetic energy on Ag (45% on Ag1 and 25% on Ag2) and 18% on F; and the lowest mode of the waves that double the cell, at q = (1/2, 0, 0), is 33 cm⁻¹, with 74% of its kinetic energy on Ag (50% on Ag1 and 17% on Ag2) and 19% on F. Under 40 cm⁻¹ the fit can be off by tens of cm⁻¹, and can hide a weak instability. A mode can be low because its atoms are heavy, so these shares needn't show which atom is held most loosely.", "At 600 K its phonons are strongly damped. Heat then also shifts their frequencies, which is left out, and can change the value by a third or more.", "A separate calculation of its harmonic spectrum, by frozen waves, found no imaginary mode at its own wavevectors.", "The remaining notes are on the crystal's structure and ground state.", "The crystal's relaxation began in space group R-3 with 19 atoms in the primitive cell, and didn't keep that symmetry.", "The crystal comes out as a metal with its U, which suits insulators: a U favours moments, and an order of charges or orbitals that would open a gap can be missed."]}, "run_times": {"this_property": ["Drawing of randomly displaced supercells: 3 s on 4 vCPUs (AMD EPYC).", "r²SCAN+U single point, 146 runs (spin-polarised): from 57 s (57 atoms, 18 k-points) to 18 min (95 atoms, 36 k-points) on 16 vCPUs, summing to 8.1 h.", "phono3py and FourPhonon, phonon Boltzmann transport with three-phonon scattering and randomly sampled four-phonon processes, after a fit of force constants to given forces (19 atoms, 343 three-phonon q-points): 17 min on 16 vCPUs (Intel Xeon).", "Together these used 134 vCPU-hours."]}}